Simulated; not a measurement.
{"formula": "Mn3CrO8", "space_group": "R-3m", "property": "one free layer's structure and bands, and the energy to peel it off the crystal", "method": {"name": "r²SCAN+U+rVV10 (U = 1.7 eV on Mn and 1 eV on Cr), with HSE06 for the gap that is marked so", "program": "dft", "known_error": "Layers with moments or a Hubbard U are all but untested against measurement, and in our tests of r²SCAN+rVV10 on others its exfoliation energies lay within the wide scatter of measurements for three crystals and 35% under the one measurement for a fourth, the gaps of 11 monolayers were on average a fifth narrower than tunnelling spectra give on a substrate (which itself narrows them), and the ionisation energies of three dichalcogenides were within 0.15 eV of the usual values on a substrate, so that with the narrow gaps their affinities came out 0.4 to 0.6 eV too large, while wide-gap BN's ionisation energy was 1.5 eV too small. Those tests were all without HSE06."}, "notes": ["The layer's gap and levels depend on the Hubbard U, and on the program: in our tests on three such layers, two programs' gaps differed by 0.03 to 0.5 eV.", "The layer's values leave out spin–orbit coupling.", "The free layer keeps the order of spins that it has within the crystal, and no other was tried.", "The shortest contact between the crystal's layers is O–O.", "The layer was relaxed with about 14 Å of vacuum between its images, keeping its symmetry, and wasn't tested for distortions or unstable vibrations. Its cell is converged to about 0.3% by its stress, with any steps made between relaxations in fixed cells.", "The space group and the ground state are the bulk crystal's, as are the sizes of the errors in the later notes, though their warnings about the method hold for the layer too.", "The remaining notes are on the crystal's structure and ground state.", "In our tests on oxides, the gap in r²SCAN with a U missed measured ones by 0.5 eV on average, and was about as often too wide as too narrow.", "r²SCAN+U+rVV10 can choose the wrong magnetic order, or give one to a crystal that really has none."], "caution": "Some of these results are doubtful; see the notes after them.", "structure": {"free_layer": {"layer_group_in_its_standard_setting": "p-3m1", "cell": {"a": 5.732, "b": 5.732, "gamma": 120.0}, "columns": ["element", "x", "y", "height_Å", "moment_within_its_sphere_μB"], "atoms": [["Mn", 0.0, 0.5, 0.0, 2.7], ["Mn", 0.5, 0.0, 0.0, 2.7], ["Mn", 0.5, 0.5, 0.0, 2.7], ["Cr", 0.0, 0.0, 0.0, 1.77], ["O", 0.3333, 0.6667, -0.949, -0.05], ["O", 0.3348, 0.1674, -0.944, -0.04], ["O", 0.8326, 0.1674, -0.944, -0.04], ["O", 0.8326, 0.6652, -0.944, -0.04], ["O", 0.1674, 0.3349, 0.944, -0.04], ["O", 0.1674, 0.8326, 0.944, -0.04], ["O", 0.6652, 0.8326, 0.944, -0.04], ["O", 0.6667, 0.3333, 0.949, -0.05]], "relaxed_in": "r²SCAN+U+rVV10 (U = 1.7 eV on Mn and 1 eV on Cr)"}, "bulk_crystal": {"cell": {"a": 5.744, "c": 13.197}, "sites": [["Mn", "9d", 0.5, 0, 0.5], ["Cr", "3b", 0, 0, 0.5], ["O", "6c", 0, 0, 0.2384], ["O", "18h", 0.1659, 0.8341, 0.0955]], "relaxed_in": "r²SCAN+U+rVV10 (U = 1.7 eV on Mn and 1 eV on Cr)", "starting_structure": "a calculated one from the Alexandria database"}}, "values": {"exfoliation_energy_meV_per_Å2": 22.1, "exfoliation_energy_meV_per_atom": 53, "layer_band_gap_eV": 0.69, "layer_gap_is_direct": false, "layer_least_direct_gap_within_one_spin_eV": 0.9, "layer_valence_top_at": "M", "layer_conduction_bottom_at": "Γ", "layer_band_gap_hse06_eV": 2.27, "layer_ionisation_energy_eV": 8.17, "layer_electron_affinity_eV": 7.48, "layer_magnetic_order": "ferromagnetic", "layer_net_moment_μB_per_formula_unit": 11.0, "layer_thickness_between_outermost_nuclei_Å": 1.9, "layer_strain_when_freed_percent": -0.2, "layer_spacing_in_the_crystal_Å": 4.4, "shortest_contact_between_layers_Å": 3.01}, "ground_state": {"method": "r²SCAN+U+rVV10", "program": "dft", "energy_above_hull_meV_per_atom": 119, "magnetic_order": "ferromagnetic", "kind_of_order_is_decided_in_this_method": false}, "notes_on_the_results": {"notes": ["Where the edges lie is less sure than the gap, since other valleys may come close.", "In HSE06, by the DFT code, at the same positions and without spin–orbit coupling, the layer's gap is 2.27 eV. The crystal's gap in HSE06 is 2.10 eV.", "Its electrons with a Hubbard U keep the orbitals that they fill in the crystal.", "The remaining notes are on the crystal's structure and ground state.", "Another structure of this formula, one from the Materials Project in space group P6_3mc, lies 44 meV per atom below the crystal.", "The magnetic order is undecided, since the lowest states are too close to rank with confidence.", "The gap depends on the order: in r²SCAN+U+rVV10 and on the same k-points, another state, with opposed spins and no net moment, has a gap that is 0.10 eV wider."]}, "run_times": {"this_property": ["r²SCAN+U+rVV10 single point, 6 runs (12 atoms, 324 k-points, spin-polarised): 11 to 30 s each on 16 vCPUs, summing to 1.8 min.", "r²SCAN+U+rVV10 single point, 2 runs (12 atoms, 36 k-points, spin-polarised, cell with vacuum): 47 s to 1.9 min each on 4 vCPUs (Intel Xeon).", "r²SCAN+U+rVV10 relaxation in a fixed cell, 3 runs (12 atoms, 36 k-points, spin-polarised, cell with vacuum, 4 steps): 21 to 33 s each on 16 vCPUs, summing to 78 s.", "r²SCAN+U+rVV10 single point with band energies, 2 runs (12 atoms, 36 k-points, spin-polarised, cell with vacuum): 37 s (bands at 58 k-points) and 56 s (bands at 19 k-points) on 16 vCPUs.", "HSE06 single point with band energies, 2 runs (12 atoms, spin-polarised): 27 s (4×4×4 k-mesh, bands at 1 k-point) and 46 s (36 k-points, bands at 2 k-points, cell with vacuum) on 16 vCPUs (AMD EPYC).", "Together these used 1.7 vCPU-hours."]}}